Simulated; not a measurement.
{"formula": "Cu3Mn3Te8", "space_group": "R-3m", "property": "magnetocrystalline anisotropy and orbital moments", "method": {"name": "r²SCAN with spin–orbit coupling, in the projected form, by second variation, summed by tetrahedra, without the spins' canting", "program": "dft", "known_error": "On 20 ferromagnetic metals in our tests, given their measured structures and orders, it had the measured easy direction for 16 and the anisotropy constant within a factor of two for 10, but another order can reverse its sign. r²SCAN has no unique form for spins that can tilt. On 60 random magnets with small cells, in the DFT code but with smearing, older PAW data and coarser k-meshes, the spin–orbit part in its multicollinear form, which we trust less, differed from the projected form's by a median of 21%, and had the other sign for 6."}, "notes": ["The anisotropy field is 2K/M, the magnetic hardness is √(K/μ₀M²), and the bound on the energy product is for a coercivity as large as that field.", "The anisotropy is for 0 K, and includes the dipolar energy. We haven't tested the orbital moments against measurements.", "An element's sites are numbered as they come in the structure.", "The remaining notes are on the crystal's structure and ground state.", "r²SCAN can give a metal moments that are too large, or that the real one lacks, and can choose the wrong order."], "values": {"anisotropy_constant_MJ_per_m3": 1.44, "anisotropy_energy_meV_per_magnetic_atom": 1.1, "easy_axis": "c", "direction_is_clear_of_the_k_point_error": true, "anisotropy_field_T": 11, "magnetic_hardness_parameter": 4.07, "bound_on_the_energy_product_kJ_per_m3": 22, "spin_magnetisation_T": 0.33, "orbital_moments_μB": {"spins along c": {"Cu2": 0.003, "Mn": 0.049, "Te1": 0.043, "Te2": 0.022}, "spins along a": {"Cu2": 0.003, "Mn": 0.048, "Te1": 0.03, "Te2": 0.028}}}, "structure": {"cell": {"a": 7.913, "c": 19.54}, "sites": [["Cu", "3a", 0, 0, 0], ["Cu", "6c", 0, 0, 0.3767], ["Mn", "9d", 0.5, 0, 0.5], ["Te", "6c", 0, 0, 0.2454], ["Te", "18h", 0.1576, 0.8424, 0.0849]], "relaxed_in": "r²SCAN", "starting_structure": "a calculated one from the Alexandria database"}, "ground_state": {"method": "r²SCAN", "program": "dft", "energy_above_hull_meV_per_atom": 35, "magnetic_order": "ferromagnetic"}, "notes_on_the_results": {"notes": ["Spin–orbit coupling is added to the collinear state by second variation. In r²SCAN the spin moments within atomic spheres are Cu1 −0.04, Cu2 −0.09, Mn 3.83, Te1 −0.13, Te2 −0.11 μB.", "The easy axis is c. Spins at right angles to it, along a, cost 1.06 meV per magnetic atom more, so K = 1.44 MJ/m³, to within about 0.11 from the k-points and how they are summed.", "In meV per magnetic atom, the energy along a less that along c is made of +0.98 from spin–orbit coupling in second variation with smearing, +0.12 from removing the smearing and −0.03 from the dipolar fields between the atoms (without a sample's shape). Half the change in each element's spin–orbit energy is Cu −0.01, Mn +0.12, Te +0.89. That splits what two elements cause together equally between them, and would add up to the first part if second order were exact.", "Orbital moments are means over a site's atoms, projected on orthogonalised (Löwdin) atomic orbitals, in second variation, and positive where parallel to the atom's spin.", "The dipolar part is summed over the spin density of the run without spin–orbit coupling. It leaves out each atom's field on itself, taking an atom to be all the points that lie nearest to it. With touching spheres as the atoms, it would be −0.04 meV per magnetic atom, in place of −0.03.", "In its projected form, r²SCAN sees the spin density only along the direction that is being tested, so a tilt of the spins away from that direction has no exchange field. Symmetry lets the spins cant when they lie along some of these directions. The projected form leaves out the energy of that canting, which can exceed the whole anisotropy, and reverse its sign.", "The finest k-mesh has 3,375 points. The directions' energies are summed on it by tetrahedra, which have no smearing but converge more slowly with the k-mesh. The density, the spin and orbital moments and the elements' shares have a Gaussian smearing of 0.1 eV. The PAW data and the cutoff, of 528 eV, are the defaults of the DFT code."]}, "run_times": {"this_property": ["r²SCAN single point (14 atoms, 5×5×5 k-mesh, spin-polarised): 47 s on 8 vCPUs (Intel Xeon).", "NumPy and SciPy, dipolar sum over the spin density: 13 s on 8 vCPUs (Intel Xeon).", "r²SCAN single point with force-theorem magnetic anisotropy, continued from the converged state, 2 runs (14 atoms, 5×5×5 k-mesh, spin-polarised): 5.6 min (10×10×10 k-mesh for the non-self-consistent bands) and 11 min (15×15×15 k-mesh for the non-self-consistent bands) on 8 vCPUs (Intel Xeon).", "Together these used 2.4 vCPU-hours."]}}